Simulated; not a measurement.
{"formula": "Ni3Se8", "space_group": "R-3", "property": "electric field gradients and quadrupole couplings", "method": {"name": "r²SCAN", "program": "our DFT code", "known_error": "In our tests on 74 crystals, none a known magnet or with a U, 83 quadrupole couplings lay typically 10% from the measured ones, but small ones can be far off, and in four salts with nearly degenerate d orbitals Fe's Mössbauer splittings were mostly 1.6 to 3 times too large."}, "notes": ["The gradients are for atoms at rest. Vzz is the tensor's principal value of largest size. A coupling is the size of eQVzz/h, for the isotope's tabulated quadrupole moment Q (Stone, IAEA, INDC(NDS)-0833, 2021). A site's number counts its element's sites in the structure's order.", "The gradient at Ni is less sure than the known error says. In our repeats of gradients over 0.3 × 10²¹ V/m² that passed our other checks, our DFT code's and VASP's sizes differed by over a quarter at 17 of 48 sites of Ni and 12 of 44 of Ir, against 4% of all others.", "The remaining notes are on the crystal's structure and ground state.", "Without a U, r²SCAN can turn an insulating sulfide or selenide with moments into a metal, as r²SCAN did GaV₄S₈ in our tests, though most such metals had no gap in HSE06 either.", "r²SCAN can give a metal moments that are too large, or that the real one lacks, and can choose the wrong order."], "caution": "Some of these results are doubtful; see the notes after them.", "values": {"sites": {"Ni": {"Vzz_1e21_V_per_m2": 1.7, "asymmetry": 0.47, "isotope": "61Ni", "quadrupole_coupling_size_MHz": 6.64, "highest_NQR_line_MHz": 3.44}, "Se1": {"Vzz_1e21_V_per_m2": 35.9, "asymmetry": 0.08}, "Se2": {"Vzz_1e21_V_per_m2": 37.2, "asymmetry": 0.5}}}, "structure": {"cell": {"a": 8.518, "c": 10.164}, "sites": [["Ni", "9d", 0.5, 0, 0.5], ["Se", "6c", 0, 0, 0.1173], ["Se", "18f", 0.0158, 0.2611, 0.3711]], "relaxed_in": "r²SCAN", "starting_structure": "a calculated one, made by putting other elements into a structure from the Materials Project or the Crystallography Open Database and relaxing it with the learned potential PET-OMat"}, "ground_state": {"method": "r²SCAN", "program": "our DFT code", "energy_above_hull_meV_per_atom": 31, "magnetic_order": "ferrimagnetic", "kind_of_order_is_decided_in_this_method": false}, "notes_on_the_results": {"notes": ["At Ni, a coarser mesh of k-points changes the gradient by 6%.", "By Löwdin's projections, Ni's d orbitals hold 8.64 electrons, and dxy + dx²−y² − (dxz + dyz)/2 − dz² is +0.01, with z along the axis of Vzz. These counts move charge from anions to cations, so they compare only between sites with like neighbours, and to about 0.03 electron. A positive imbalance makes Vzz more positive, but uneven p orbitals, which aren't counted, often outweigh it.", "At Se1 and Se2, a coarser mesh of k-points may change the gradient by up to a quarter, or by 0.04 × 10²¹ V/m² where it is small.", "The gradients are those of the magnetic state, whose order, uneven filling of the orbitals or slight distortion can give a site a gradient or an asymmetry that the structure's symmetry forbids. Where it makes a site's atoms differ, the largest is given. Vzz runs from ±1.19 to 1.70 at Ni. An NQR line leaves out the hyperfine field of that order, which would split it.", "The remaining notes are on the crystal's structure and ground state.", "The magnetic order is undecided, since most of the net moment is that of Ni spins, alone or in chains or layers, on which the other spins' couplings largely cancel, and no order was obtained that differs only in that these alternate.", "In its magnetic order, a distortion strains the crystal by up to 0.3%, which is averaged out in the structure that is given."]}, "run_times": {"this_property": ["Our DFT code, r²SCAN single point with electric field gradients, 2 runs (11 atoms, spin-polarised): 1.9 min (432 k-points) and 3.5 min (896 k-points) on 16 vCPUs (AMD EPYC).", "Our DFT code, r²SCAN single point (11 atoms, 432 k-points, spin-polarised): 2.2 min on 16 vCPUs (AMD EPYC).", "Together these used 2.0 vCPU-hours."]}}